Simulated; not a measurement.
{"formula": "Zr5Rh2In4", "space_group": "Pbam", "property": "optical response and colour of a metal", "method": {"name": "r²SCAN", "program": "dft", "known_error": "In our tests on 21 metals, its reflectance near 633 nm missed the measured one by 4 percentage points in the median, but by 19 to 28 in copper, TiN and AuAl₂, and in an earlier test by 38 in VN."}, "notes": ["The spectrum is that of independent particles, without local fields or spin–orbit coupling. The free electrons' damping isn't calculated, but taken as 0.1 eV. The transitions between bands are smeared by 0.1 eV, and their lifetimes, which would smooth peaks and dips, are left out.", "A reflectance is a flat surface's at normal incidence, and the colour is that of its mirror reflection in daylight. They and ε are means over polarisations. The film is free-standing and has that mean ε, and the sunlight is AM1.5G. The sphere is far smaller than the wavelength, and a value for a range is a mean over photon energy.", "The lowest plasmon is taken as the first energy at which ε₁ rises through zero with an ε₂ under 2, or under 5 if that zero is sharp. The strongest peak of energy loss can lie far higher. Over 8 eV ε₁ often grazes zero, so the plasmon can be many eV wide, and another zero could have counted. Its energy hasn't been tested against measurement."], "structure": {"cell": {"a": 7.601, "b": 17.472, "c": 3.406}, "sites": [["Zr", "2a", 0, 0, 0], ["Zr", "4g", 0.1387, 0.4193, 0], ["Zr", "4g", 0.2385, 0.7219, 0], ["Rh", "4h", 0.0533, 0.3069, 0.5], ["In", "4h", 0.0596, 0.8501, 0.5], ["In", "4h", 0.1984, 0.5675, 0.5]], "relaxed_in": "r²SCAN", "starting_structure": "a measured one from the Crystallography Open Database"}, "values": {"unscreened_plasma_energy_of_free_electrons_eV": 2.56, "least_unscreened_plasma_energy_over_polarisations_eV": 1.11, "polarisation_of_plasmon_and_onset": "along c", "lowest_plasmon_eV": 14.17, "interband_onset_eV": null, "reflectance_percent": {"450 nm": 51, "550 nm": 54, "633 nm": 56, "650 nm": 57}, "permittivity_at_633_nm": {"ε1": 1.3, "ε2": 24}, "interband_ε2": {"0.5 eV": 54, "0.75 eV": 46, "1 eV": 42, "1.25 eV": 32, "1.5 eV": 30, "2 eV": 24, "3 eV": 16, "5 eV": 10}, "colour_CIELAB": {"L*": 79, "a*": 0, "b*": 3, "C*": 3}, "sunlight_absorbed_by_an_opaque_piece_percent": 43, "daylight_through_a_10_nm_film_percent": 20, "width_of_hyperbolic_range_eV": 0.01, "absorption_of_a_small_sphere_in_water_um2_per_um3": {"400 to 700 nm": 13, "700 to 1350 nm": 4.3}, "mean_interband_ε2_from_800_to_2500_nm": 40}, "ground_state": {"method": "r²SCAN", "program": "dft", "energy_above_hull_meV_per_atom": 0, "magnetic_order": "none"}, "notes_on_the_results": {"notes": ["The free electrons' plasma energy is 2.56 eV (1.6 along a, 1.1 along b and 4.0 along c). The plasmon is given for light polarised along c, where the crystal conducts best. That polarisation's ε₁ first rises through zero at 1.08 eV, but with an ε₂ of 28 that is too damped to count as a plasmon. The lowest zero that is sharp, or has little loss, is the plasmon at 14.17 eV.", "For light polarised along c, the ε₂ of the transitions between bands is already over 1 at 0.3 eV, the lowest energy that is looked at, so no onset is given. A clear window, in which it stays under 1 just above the plasmon, is looked for only where the plasmon lies under 5 eV.", "At 633 nm, by axis, ε is −2.4 + 23i along a, 2.6 + 26i along b and 3.7 + 25i along c. Depending on the polarisation, it reflects 58% along a, 56% along b and 55% along c, a contrast of 3 points.", "The absorption of a small sphere of it in water has no strong, clear peak between 0.5 and 5 eV, but rises to 51 μm² per μm³ by 5 eV. The sphere's plasmon needs ε₁ near −3.5 and a small ε₂.", "From 3.43 eV to 4.52 eV, ε₁ is negative for one polarisation and positive for another, and that is the widest of several such stretches. But to count as hyperbolic it has to be larger in size than ε₂ in both, and no such range is 0.05 eV wide. Within that stretch it comes nearest at 3.91 eV, where ε is −1.1 + 12i along a, 1.0 + 11i along b and −0.83 + 14i along c."]}, "run_times": {"this_property": ["r²SCAN single point with independent-particle optics (22 atoms, 140 k-points, 199 empty bands): 94 min on 16 vCPUs (AMD EPYC)."]}}